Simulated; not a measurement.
{"formula": "Sc3Ni4Si4", "space_group": "Immm", "property": "electron–phonon coupling and superconductivity", "method": {"name": "Harmonic phonons and their coupling to the electrons by linear response in r²SCAN, without spin–orbit coupling, and then the isotropic Eliashberg equations, with an assumed μ* of 0.13, the conventional value (arXiv:cond-mat/9604124), which we take at the phonons' root mean square energy", "program": "dft", "known_error": "In our tests on 39 superconductors it gave 0.3 to 5.5 times the measured transition temperature, and typically 1.3 times, on 20 its λ was typically 1.5 times the value inferred from experiment, and a few metals that hardly superconduct, or don't, got transitions of up to 12 K."}, "notes": ["The mesh of phonons stands for a supercell 11 Å wide. The electrons' smearing of 0.4 eV, with which the phonons were calculated, can hide a weak charge-density wave. For the sums over the Fermi surface, the phonons and their coupling were interpolated onto a much denser mesh.", "A transition temperature of zero means that none was found down to 0.1 K."], "caution": "Some of these results are doubtful; see the notes after them.", "structure": {"cell": {"a": 3.831, "b": 6.436, "c": 12.578}, "sites": [["Sc", "2a", 0, 0, 0], ["Sc", "4j", 0.5, 0, 0.3739], ["Ni", "8l", 0, 0.3036, 0.3229], ["Si", "4h", 0, 0.1895, 0.5], ["Si", "4i", 0, 0, 0.2199]], "relaxed_in": "r²SCAN", "starting_structure": "a calculated one from the Materials Project"}, "values": {"electron_phonon_coupling_lambda": 0.26, "lambda_by_the_element_that_moves": {"Sc": 0.07, "Ni": 0.11, "Si": 0.08}, "three_lowest_branches_share_of_lambda_percent": 15, "most_strongly_coupled_share_of_the_zone_that_gives_half_of_lambda_percent": 36, "superconducting_temperature_K": 0.0, "superconducting_temperature_at_other_mu_star_K": {"0.10": 0, "0.16": 0}, "superconducting_temperature_anisotropic_K": 0.0, "sommerfeld_coefficient_with_phonon_enhancement_mJ_per_K2_per_mol_of_formula_units": 13, "states_of_both_spins_at_fermi_level_per_eV_per_atom": 0.41, "plasma_energy_eV": 2.8, "root_mean_square_fermi_speed_1e6_m_per_s": 0.32, "coupling_weighted_logarithmic_mean_phonon_energy_meV": 25, "coupling_weighted_root_mean_square_phonon_energy_meV": 29, "lambda_times_mean_square_phonon_energy_meV2": 220, "phonon_energy_below_which_half_of_lambda_lies_meV": 23, "highest_phonon_energy_meV": 52}, "ground_state": {"method": "r²SCAN", "program": "dft", "energy_above_hull_meV_per_atom": 0, "magnetic_order": "none"}, "notes_on_the_results": {"notes": ["With an eighth of the points on the mesh for the Fermi surface, λ comes out 1% lower. The full mesh's density of states is within 3% of the converged one. The phonons' own mesh wasn't refined. The phonons were calculated directly at none of the wavevectors that would double the primitive cell, so an instability there could be missed."]}, "run_times": {"this_property": ["r²SCAN single point (11 atoms, 72 k-points): 8 s on 4 vCPUs (AMD EPYC).", "r²SCAN single point (11 atoms, 648 k-points): 8 s on 16 vCPUs (AMD EPYC).", "r²SCAN relaxation (11 atoms, 240 k-points, 2 steps): 8 s on 16 vCPUs (AMD EPYC).", "r²SCAN DFPT electron–phonon coupling with its ground state, Boltzmann resistivity and Eliashberg equations (11 atoms, 243 k-points, 9-point q-mesh, 4,608-point fine k- and q-mesh): 70 min on 60 vCPUs (Intel Xeon).", "Together these used 70 vCPU-hours."]}}